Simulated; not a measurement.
{"series": "ZnO with n Na on cation sites and n In on cation sites, in a cell of 48 formula units, stress-free", "what_changes": "the number n", "about": "These values are gathered from the members' own records, and the series may have further members that aren't given here. A pair of members is compared in the methods that have both. The methods disagree on it if two put it in opposite orders, each by more than any stated margin, and it's otherwise too close to tell if one is within that margin. Signs are counted likewise. A percentage is null where the mean size is within the margin. Agreement between methods doesn't show that they're right.", "quantities": [{"quantity": "the rock salt phase's energy over the wurtzite phase's, in meV per formula unit", "methods_and_checks": ["DFT, from structures that the learned potential PET-MAD proposed. Each semilocal functional has its own relaxations, and any other method is a single point on those of r²SCAN+rVV10. Rock salt's cations are always quasi-random. The nearest checks against measurements follow, for r²SCAN+rVV10. The dopant's share past which rock salt is lower than wurtzite, against where it first appears in films: 33% off on 4 values (mark 25%). This missed our marks. It's 49% against 35 to 40% in AlScN, 37% against 58% in ZnMgO, and 19% against 30% in AlCrN."], "members": [{"member": "n = 0 (Zn48O48)", "r²SCAN+rVV10": 151.7, "r²SCAN": 205.9, "PBEsol": 224.2, "LDA": 216.7, "HSE06": 263.4, "RPA@r²SCAN": 161.8}, {"member": "n = 2 (Zn44Na2In2O48)", "r²SCAN+rVV10": 104.5, "r²SCAN": 158.6, "PBEsol": 178.0, "LDA": 165.6, "HSE06": 218.0}, {"member": "n = 4 (Zn40Na4In4O48)", "r²SCAN+rVV10": 42.1, "r²SCAN": 95.9, "PBEsol": 117.7, "LDA": 100.1, "HSE06": 155.7}, {"member": "n = 8 (Zn32Na8In8O48)", "r²SCAN+rVV10": -57.2, "r²SCAN": -3.9, "PBEsol": 21.9, "LDA": -4.9, "HSE06": 57.9}, {"member": "n = 12 (Zn24Na12In12O48)", "r²SCAN+rVV10": -148.8, "r²SCAN": -102.8, "PBEsol": -76.6, "LDA": -106.1, "HSE06": -48.3}], "agreement": {"margin": 2.0, "all methods": {"on_each_member's_sign": {"agree": 4, "disagree": 1}, "on_each_pair's_order": {"agree": 10, "disagree": 0}}, "r²SCAN against r²SCAN+rVV10": {"on_each_member's_sign": {"agree": 5, "disagree": 0}, "on_each_pair's_order": {"agree": 10, "disagree": 0}, "mean_difference": 52.3, "mean_absolute_difference_as_percent_of_the_mean_size": 51.8, "mean_absolute_difference_in_changes_between_members_as_percent_of_their_mean_size": 2.3}, "PBEsol against r²SCAN+rVV10": {"on_each_member's_sign": {"agree": 4, "disagree": 1}, "on_each_pair's_order": {"agree": 10, "disagree": 0}, "mean_difference": 74.6, "mean_absolute_difference_as_percent_of_the_mean_size": 73.9, "mean_absolute_difference_in_changes_between_members_as_percent_of_their_mean_size": 2.2}, "LDA against r²SCAN+rVV10": {"on_each_member's_sign": {"agree": 5, "disagree": 0}, "on_each_pair's_order": {"agree": 10, "disagree": 0}, "mean_difference": 55.8, "mean_absolute_difference_as_percent_of_the_mean_size": 55.3, "mean_absolute_difference_in_changes_between_members_as_percent_of_their_mean_size": 7.0}, "HSE06 against r²SCAN+rVV10": {"on_each_member's_sign": {"agree": 4, "disagree": 1}, "on_each_pair's_order": {"agree": 10, "disagree": 0}, "mean_difference": 111.0, "mean_absolute_difference_as_percent_of_the_mean_size": 109.9, "mean_absolute_difference_in_changes_between_members_as_percent_of_their_mean_size": 4.1}}}, {"quantity": "the wurtzite phase's gap, in eV", "methods_and_checks": ["DFT, from structures that the learned potential PET-MAD proposed. Each semilocal functional has its own relaxations, and any other method is a single point on those of r²SCAN+rVV10. The gap counts a defect's level. The nearest checks against measurements follow. The HSE06 gap, against AlScN, AlBN, AlYN and ZnMgO films: 12% off on 13 values (mark 10%); the changes are 39% off; 7 of 8 go the right way. This missed our marks."], "members": [{"member": "n = 0 (Zn48O48)", "r²SCAN+rVV10": 1.21, "r²SCAN": 1.26, "PBEsol": 0.72, "LDA": 0.81, "HSE06": 2.57, "G₀W₀@r²SCAN": 3.09}, {"member": "n = 2 (Zn44Na2In2O48)", "r²SCAN+rVV10": 1.09, "r²SCAN": 1.13, "PBEsol": 0.62, "LDA": 0.69, "HSE06": 2.39}, {"member": "n = 4 (Zn40Na4In4O48)", "r²SCAN+rVV10": 0.82, "r²SCAN": 0.86, "PBEsol": 0.39, "LDA": 0.43, "HSE06": 2.04}, {"member": "n = 8 (Zn32Na8In8O48)", "r²SCAN+rVV10": 0.44, "r²SCAN": 0.45, "PBEsol": 0.1, "LDA": 0.12, "HSE06": 1.5}, {"member": "n = 12 (Zn24Na12In12O48)", "r²SCAN+rVV10": 0.65, "r²SCAN": 0.66, "PBEsol": 0.25, "LDA": 0.28, "HSE06": 1.72}], "agreement": {"margin": 0.03, "all methods": {"on_each_member's_sign": {"agree": 5, "disagree": 0}, "on_each_pair's_order": {"agree": 10, "disagree": 0}}, "r²SCAN against r²SCAN+rVV10": {"on_each_member's_sign": {"agree": 5, "disagree": 0}, "on_each_pair's_order": {"agree": 10, "disagree": 0}, "mean_difference": 0.03, "mean_absolute_difference_as_percent_of_the_mean_size": 3.6, "mean_absolute_difference_in_changes_between_members_as_percent_of_their_mean_size": 5.6}, "PBEsol against r²SCAN+rVV10": {"on_each_member's_sign": {"agree": 5, "disagree": 0}, "on_each_pair's_order": {"agree": 10, "disagree": 0}, "mean_difference": -0.426, "mean_absolute_difference_as_percent_of_the_mean_size": 50.6, "mean_absolute_difference_in_changes_between_members_as_percent_of_their_mean_size": 18.7}, "LDA against r²SCAN+rVV10": {"on_each_member's_sign": {"agree": 5, "disagree": 0}, "on_each_pair's_order": {"agree": 10, "disagree": 0}, "mean_difference": -0.376, "mean_absolute_difference_as_percent_of_the_mean_size": 44.7, "mean_absolute_difference_in_changes_between_members_as_percent_of_their_mean_size": 9.6}, "HSE06 against r²SCAN+rVV10": {"on_each_member's_sign": {"agree": 5, "disagree": 0}, "on_each_pair's_order": {"agree": 10, "disagree": 0}, "mean_difference": 1.2, "mean_absolute_difference_as_percent_of_the_mean_size": 142.8, "mean_absolute_difference_in_changes_between_members_as_percent_of_their_mean_size": 41.9}}}, {"quantity": "the barrier to uniform reversal by the layered hexagonal structure, in meV per formula unit", "methods_and_checks": ["DFT, from structures that the learned potential PET-MAD proposed. Each semilocal functional has its own relaxations, and any other method is a single point on those of r²SCAN+rVV10. A barrier is its top over the starting state, so it leaves out the larger climb from any lower structure on the way. Barriers have no measured values. The nearest checks against measurements follow, for r²SCAN+rVV10. The steepest slope of a uniform reversal's energy against its polarisation, in stress-free cells, against alloy films' coercive fields: 4.0 times as large on 9 values (mark 50%). This missed our marks. In clamped AlScN it's 6 times. Films switch by nuclei and moving walls. That slope's relative changes, against those of coercive fields: the changes are 39% off; 12 of 14 go the right way. This met our marks."], "members": [{"member": "n = 0 (Zn48O48)", "r²SCAN+rVV10": 107.6, "r²SCAN": 118.8, "PBEsol": 121.7, "LDA": 124.4, "HSE06": 131.2, "RPA@r²SCAN": 106.7}, {"member": "n = 2 (Zn44Na2In2O48)", "r²SCAN+rVV10": 84.4, "r²SCAN": 95.9, "PBEsol": 100.4, "LDA": 100.3, "HSE06": 109.3}, {"member": "n = 4 (Zn40Na4In4O48)", "r²SCAN+rVV10": 59.4, "r²SCAN": 70.5, "PBEsol": 76.4, "LDA": 73.7, "HSE06": 83.3}, {"member": "n = 8 (Zn32Na8In8O48)", "r²SCAN+rVV10": 27.6, "r²SCAN": 37.4, "PBEsol": 45.2, "LDA": 39.0, "HSE06": 49.0}, {"member": "n = 12 (Zn24Na12In12O48)", "note": "Its own record lists a doubt. In r²SCAN+rVV10 the band by the layered hexagonal structure turns sharply at its highest image, which thus wasn't climbing when the band ended. So that barrier is only that image's height, and may be no saddle's.", "r²SCAN+rVV10": 10.3, "r²SCAN": 19.8, "PBEsol": 26.5, "LDA": 18.8, "HSE06": 29.9}], "agreement": {"margin": 2.0, "all methods": {"on_each_member's_sign": {"agree": 5, "disagree": 0}, "on_each_pair's_order": {"agree": 10, "disagree": 0}}, "r²SCAN against r²SCAN+rVV10": {"on_each_member's_sign": {"agree": 5, "disagree": 0}, "on_each_pair's_order": {"agree": 10, "disagree": 0}, "mean_difference": 10.6, "mean_absolute_difference_as_percent_of_the_mean_size": 18.4, "mean_absolute_difference_in_changes_between_members_as_percent_of_their_mean_size": 2.1}, "PBEsol against r²SCAN+rVV10": {"on_each_member's_sign": {"agree": 5, "disagree": 0}, "on_each_pair's_order": {"agree": 10, "disagree": 0}, "mean_difference": 16.2, "mean_absolute_difference_as_percent_of_the_mean_size": 28.0, "mean_absolute_difference_in_changes_between_members_as_percent_of_their_mean_size": 3.2}, "LDA against r²SCAN+rVV10": {"on_each_member's_sign": {"agree": 5, "disagree": 0}, "on_each_pair's_order": {"agree": 10, "disagree": 0}, "mean_difference": 13.4, "mean_absolute_difference_as_percent_of_the_mean_size": 23.1, "mean_absolute_difference_in_changes_between_members_as_percent_of_their_mean_size": 8.4}, "HSE06 against r²SCAN+rVV10": {"on_each_member's_sign": {"agree": 5, "disagree": 0}, "on_each_pair's_order": {"agree": 10, "disagree": 0}, "mean_difference": 22.7, "mean_absolute_difference_as_percent_of_the_mean_size": 39.2, "mean_absolute_difference_in_changes_between_members_as_percent_of_their_mean_size": 5.2}}}, {"quantity": "the barrier on the lowest free path found, in meV per formula unit", "methods_and_checks": ["DFT, from structures that the learned potential PET-MAD proposed. Each semilocal functional has its own relaxations, and any other method is a single point on those of r²SCAN+rVV10. A barrier is its top over the starting state, so it leaves out the larger climb from any lower structure on the way. On a free path the rows of atoms needn't reverse in step, so its barrier depends on the cell's size. The main method is r²SCAN+rVV10. The other methods have only the saddle that is highest in the main one. Barriers have no measured values. The nearest checks against measurements follow, for r²SCAN+rVV10. The steepest slope of a uniform reversal's energy against its polarisation, in stress-free cells, against alloy films' coercive fields: 4.0 times as large on 9 values (mark 50%). This missed our marks. In clamped AlScN it's 6 times. Films switch by nuclei and moving walls. That slope's relative changes, against those of coercive fields: the changes are 39% off; 12 of 14 go the right way. This met our marks."], "members": [{"member": "n = 0 (Zn48O48)", "r²SCAN+rVV10": 66.9, "r²SCAN": 61.9, "PBEsol": 59.8, "LDA": 67.2, "HSE06": 55.7}, {"member": "n = 2 (Zn44Na2In2O48)", "r²SCAN+rVV10": 58.5, "r²SCAN": 54.3, "PBEsol": 52.5, "LDA": 58.6, "HSE06": 49.5}, {"member": "n = 4 (Zn40Na4In4O48)", "r²SCAN+rVV10": 55.4, "r²SCAN": 51.7, "PBEsol": 49.7, "LDA": 56.2, "HSE06": 49.4}, {"member": "n = 8 (Zn32Na8In8O48)", "note": "Its own record lists a doubt. In r²SCAN, PBEsol and LDA no saddle was found near the free path's top, so it has no value there.", "r²SCAN+rVV10": 19.2, "HSE06": 43.2}, {"member": "n = 12 (Zn24Na12In12O48)", "r²SCAN+rVV10": 2.2, "r²SCAN": 8.4, "PBEsol": 15.3, "LDA": 9.1, "HSE06": 21.1}], "agreement": {"margin": 2.0, "all methods": {"on_each_member's_sign": {"agree": 5, "disagree": 0}, "on_each_pair's_order": {"agree": 9, "disagree": 0, "too_close_to_tell": 1}}, "HSE06 against r²SCAN+rVV10": {"on_each_member's_sign": {"agree": 5, "disagree": 0}, "on_each_pair's_order": {"agree": 9, "disagree": 0, "too_close_to_tell": 1}, "mean_difference": 3.34, "mean_absolute_difference_as_percent_of_the_mean_size": 34.2, "mean_absolute_difference_in_changes_between_members_as_percent_of_their_mean_size": 58.3}, "r²SCAN against r²SCAN+rVV10": {"on_each_member's_sign": {"agree": 4, "disagree": 0}, "on_each_pair's_order": {"agree": 6, "disagree": 0}, "mean_difference": -1.68, "mean_absolute_difference_as_percent_of_the_mean_size": 10.4, "mean_absolute_difference_in_changes_between_members_as_percent_of_their_mean_size": 17.3}, "PBEsol against r²SCAN+rVV10": {"on_each_member's_sign": {"agree": 4, "disagree": 0}, "on_each_pair's_order": {"agree": 6, "disagree": 0}, "mean_difference": -1.43, "mean_absolute_difference_as_percent_of_the_mean_size": 17.4, "mean_absolute_difference_in_changes_between_members_as_percent_of_their_mean_size": 30.9}, "LDA against r²SCAN+rVV10": {"on_each_member's_sign": {"agree": 4, "disagree": 0}, "on_each_pair's_order": {"agree": 6, "disagree": 0}, "mean_difference": 2.03, "mean_absolute_difference_as_percent_of_the_mean_size": 4.4, "mean_absolute_difference_in_changes_between_members_as_percent_of_their_mean_size": 10.6}}}, {"quantity": "the polarisation that reverses by the layered hexagonal structure, in μC/cm²", "methods_and_checks": ["DFT, from structures that the learned potential PET-MAD proposed. Each semilocal functional has its own relaxations, and any other method is a single point on those of r²SCAN+rVV10. The nearest checks against measurements follow, for r²SCAN+rVV10. The polarisation, against the remanent one of AlScN, AlBN, AlYN, AlGdN, GaScN and ZnMgO films: 7% off on 15 values (mark 10%); the changes are 37% off; 6 of 6 go the right way. This met our marks."], "members": [{"member": "n = 0 (Zn48O48)", "r²SCAN+rVV10": 85.4, "r²SCAN": 84.9, "PBEsol": 85.6, "LDA": 88.3}, {"member": "n = 2 (Zn44Na2In2O48)", "r²SCAN+rVV10": 82.9, "r²SCAN": 82.3, "PBEsol": 83.2, "LDA": 85.6}, {"member": "n = 4 (Zn40Na4In4O48)", "r²SCAN+rVV10": 77.5, "r²SCAN": 77.6, "PBEsol": 79.1, "LDA": 80.8}, {"member": "n = 8 (Zn32Na8In8O48)", "r²SCAN+rVV10": 74.3, "r²SCAN": 75.0}, {"member": "n = 12 (Zn24Na12In12O48)", "r²SCAN+rVV10": 55.2, "r²SCAN": 62.3}], "agreement": {"margin": 0.3, "all methods": {"on_each_member's_sign": {"agree": 5, "disagree": 0}, "on_each_pair's_order": {"agree": 10, "disagree": 0}}, "r²SCAN against r²SCAN+rVV10": {"on_each_member's_sign": {"agree": 5, "disagree": 0}, "on_each_pair's_order": {"agree": 10, "disagree": 0}, "mean_difference": 1.36, "mean_absolute_difference_as_percent_of_the_mean_size": 2.4, "mean_absolute_difference_in_changes_between_members_as_percent_of_their_mean_size": 24.1}, "PBEsol against r²SCAN+rVV10": {"on_each_member's_sign": {"agree": 3, "disagree": 0}, "on_each_pair's_order": {"agree": 3, "disagree": 0}, "mean_difference": 0.7, "mean_absolute_difference_as_percent_of_the_mean_size": 0.9, "mean_absolute_difference_in_changes_between_members_as_percent_of_their_mean_size": 17.7}, "LDA against r²SCAN+rVV10": {"on_each_member's_sign": {"agree": 3, "disagree": 0}, "on_each_pair's_order": {"agree": 3, "disagree": 0}, "mean_difference": 2.97, "mean_absolute_difference_as_percent_of_the_mean_size": 3.6, "mean_absolute_difference_in_changes_between_members_as_percent_of_their_mean_size": 7.6}}}]}